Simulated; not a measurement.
{"material": "Cr(110) on Al-ended Ti₃AlC₂(0001) (312 MAX structure)", "family": "metal films on conducting carbides and nitrides", "design": {"metal": "Cr(110)", "substrate": "Ti3AlC2(0001):Al"}, "interface": "Cr(110) on Al-ended Ti₃AlC₂(0001) (312 MAX structure)", "metal_structure": "bcc", "model": "A clean film on a clean face, at 0 K. It is strained to a common cell with at least six of its atoms to a layer, and never to a smaller one or a multiple of that, even where the two lattices match, so it usually meets the face at many different sites. The work of adhesion is the work to part them, or twice the metal's surface energy if that is less. The contact angle follows from it by the Young–Dupré equation.", "method": "r²SCAN+rVV10 with PAW at 450 eV, in our DFT code. The learned potential PET-MAD searched for the face's reconstruction and the film's placing, and DFT relaxed the lowest that it found, with the ceramic's lower half held and the film's outer layers rigid. There is no dipole correction. The metal's surface energy is for the film's own strain, by r²SCAN+rVV10 in our DFT code, with its own PAW datasets and a smooth cutoff centred on 480 eV. The crystal was strained in the plane as the film is, and its planes' spacing was relaxed. A slab of eight such planes, with one cell in the plane and so no room to reconstruct, was relaxed, and counted from that crystal. With no strain that method gives 3.13 J/m², against 3.13 at 450 eV in our DFT code. Each material's crystal, the ceramic's surface energy and an insulator's band edges were calculated once beforehand, and aren't among this design's timed runs. The crystals and edges are from our DFT code, and a surface energy whose method isn't given above is from our DFT code.", "check_against_measurements": {"summary": "The work of adhesion was compared with published wetting, mostly read at second hand (Samsonov 1980, Xiao 1996, Nicholas 1998, Frage 2002, and others). Nearly all is of liquid drops, whose works were divided by 0.78, the median ratio of the liquids' measured tensions to the calculated surface energies. Only six pairs on these crystals were scored, too few for a verdict. Changes between Ag, Cu, Co and Ni on TiN were 0.89 J/m² off, against 1.68 for predicting none. The one change of substrate was 2.7 J/m² off, against a single doubtful angle for Co on ZrN, so the least change is supported only for a change of metal. On TiN and TiC, Ag, Cu, Co and Sn came out 0.5 to 1.2 J/m² too high. Pairs that reacted in the laboratory or were disputed were left out, though some are allowed here, such as Co on TiC. The angle was not scored, and the height is unchecked. Those six are all on the rock salt structure. Two that were found later, Cu on Mo₂C and Ag on Ti₂SnC, were missed by 0.1 and 0.2 J/m². The second was calculated to wet fully, so its value is just twice silver's surface energy. The other structures are unchecked, as are films of Sb, Bi and compounds.", "properties": {"work of adhesion": {"bar": "missed, with an error in a change of 1.30 J/m² where at most 0.45 was allowed, on 4 independent changes where 8 were needed", "least_change_taken_as_resolved": "1.5 J/m²"}}}, "warnings": ["This face's ending names its highest atoms, or an ionic crystal's highest cation, which needn't make up its whole outer plane.", "This method makes chromium far too magnetic, with 2.4 to 2.8 μB inside test films and a lattice constant of 2.945 Å in our DFT code, and 2.7 μB and 2.950 Å for the crystal in VASP, against a measured 0.62 μB and 2.884 Å (as quoted by Harris-Lee et al. 2021, arXiv:2103.02532). Held nonmagnetic, in cells of other strains, its surface energy was a quarter higher, and its work to part about 0.1 J/m² higher on three oxides and 1.0 higher on one nitride. So its values needn't be real chromium's.", "The pair was screened for reactions by a potential with no spin, which can miss this metal's."], "caution": "Some of these results are doubtful; see the notes after them.", "work_of_adhesion_J_per_m2": 3.47, "work_to_part_J_per_m2": 3.47, "work_to_part_before_sides_relax_J_per_m2": 3.83, "work_to_part_by_PET_MAD_J_per_m2": 4.14, "given_back_as_sides_relax_J_per_m2": {"film": 0.04, "ceramic": 0.33}, "contact_angle_degrees": 74, "metal_surface_energy_J_per_m2": 2.7, "ceramic_surface_energy_mean_of_both_faces_J_per_m2": 2.29, "first_layer_above_highest_ceramic_atom_angstrom": 2.15, "first_layer_to_nearest_ceramic_atom": {"Cr–Ti": {"least_angstrom": 4.44, "mean_angstrom": 4.59, "film_atoms": 12, "film_atoms_near_the_least": 12, "near_means_within_angstrom": 0.35}, "Cr–C": {"least_angstrom": 5.5, "mean_angstrom": 5.67, "film_atoms": 12, "film_atoms_near_the_least": 12, "near_means_within_angstrom": 0.35}, "Cr–Al": {"least_angstrom": 2.54, "mean_angstrom": 2.66, "film_atoms": 12, "film_atoms_near_the_least": 12, "near_means_within_angstrom": 0.35}}, "in_the_top_angstrom_of_a_cell_of_the_bare_face": "1 Al", "area_angstrom2": 81.3, "film_principal_strains": [0.0618, 0.0403], "angle_as_laid_between_film_shortest_in_plane_bond_and_face_shortest_repeat_degrees": 19.1, "k_mesh": [5, 2, 1], "crystals": ["Ti₃AlC₂ is indexed in P63/mmc, with a = 3.064 Å, c = 18.600 Å, as DFT relaxed it. It started from the Materials Project's entry mp-3747, which PET-MAD relaxed first."], "structure_relaxed_by_PET_MAD": {"cell_angstrom": [[-4.596, 2.653, 0.0], [-7.66, -13.267, 0.0], [0.0, 0.0, 35.223]], "elements": ["Ti", "Ti", "Ti", "Ti", "Ti", "Ti", "Ti", "Ti", "Ti", "Ti", "C", "C", "C", "C", "C", "C", "C", "C", "C", "C", "Ti", "Ti", "Ti", "Ti", "Ti", "Ti", "Ti", "Ti", "Ti", "Ti", "C", "C", "C", "C", "C", "C", "C", "C", "C", "C", "Ti", "Ti", "Ti", "Ti", "Ti", "Ti", "Ti", "Ti", "Ti", "Ti", "Al", "Al", "Al", "Al", "Al", "Al", "Al", "Al", "Al", "Al", "Ti", "Ti", "Ti", "Ti", "Ti", "Ti", "Ti", "Ti", "Ti", "Ti", "C", "C", "C", "C", "C", "C", "C", "C", "C", "C", "Ti", "Ti", "Ti", "Ti", "Ti", "Ti", "Ti", "Ti", "Ti", "Ti", "C", "C", "C", "C", "C", "C", "C", "C", "C", "C", "Ti", "Ti", "Ti", "Ti", "Ti", "Ti", "Ti", "Ti", "Ti", "Ti", "Al", "Al", "Al", "Al", "Al", "Al", "Al", "Al", "Al", "Al", "Cr", "Cr", "Cr", "Cr", "Cr", "Cr", "Cr", "Cr", "Cr", "Cr", "Cr", "Cr", "Cr", "Cr", "Cr", "Cr", "Cr", "Cr", "Cr", "Cr", "Cr", "Cr", "Cr", "Cr", "Cr", "Cr", "Cr", "Cr", "Cr", "Cr", "Cr", "Cr", "Cr", "Cr", "Cr", "Cr", "Cr", "Cr", "Cr", "Cr", "Cr", "Cr", "Cr", "Cr", "Cr", "Cr", "Cr", "Cr"], "positions_angstrom": [[-9.192, -8.845, 5.5], [-7.66, -11.498, 5.5], [-7.66, -6.191, 5.5], [-6.128, -8.845, 5.5], [-6.128, -3.538, 5.5], [-4.596, -6.191, 5.5], [-4.596, -0.884, 5.5], [-3.064, -3.538, 5.5], [-3.064, 1.769, 5.5], [-1.532, -0.884, 5.5], [-7.66, -9.729, 6.523], [-10.724, -9.729, 6.523], [-6.128, -7.076, 6.523], [-9.192, -7.076, 6.523], [-4.596, -4.422, 6.523], [-7.66, -4.422, 6.523], [-3.064, -1.769, 6.523], [-6.128, -1.769, 6.523], [-1.532, 0.884, 6.523], [-4.596, 0.884, 6.523], [-10.724, -7.961, 7.852], [-9.192, -10.614, 7.852], [-9.192, -5.307, 7.852], [-7.66, -7.961, 7.852], [-7.66, -2.654, 7.852], [-6.128, -5.307, 7.852], [-6.128, -0.0, 7.852], [-4.596, -2.654, 7.852], [-4.596, 2.653, 7.852], [-3.064, -0.0, 7.852], [-9.192, -8.845, 9.13], [-7.66, -11.499, 9.13], [-7.66, -6.192, 9.13], [-6.128, -8.845, 9.13], [-6.128, -3.538, 9.13], [-4.596, -6.192, 9.13], [-4.596, -0.885, 9.13], [-3.064, -3.538, 9.13], [-3.064, 1.769, 9.13], [-1.532, -0.885, 9.13], [-7.66, -9.73, 10.205], [-10.724, -9.73, 10.205], [-6.128, -7.076, 10.205], [-9.192, -7.076, 10.205], [-4.596, -4.423, 10.205], [-7.66, -4.423, 10.205], [-3.064, -1.769, 10.205], [-6.128, -1.769, 10.205], [-1.532, 0.884, 10.205], [-4.596, 0.884, 10.205], [-6.128, -10.614, 12.492], [-9.192, -10.614, 12.492], [-4.596, -7.96, 12.492], [-7.66, -7.96, 12.492], [-3.064, -5.307, 12.492], [-6.128, -5.307, 12.492], [-1.532, -2.653, 12.492], [-4.596, -2.653, 12.492], [0.0, 0.0, 12.492], [-3.064, -0.0, 12.492], [-7.657, -9.733, 14.784], [-10.719, -9.732, 14.787], [-6.123, -7.078, 14.782], [-9.19, -7.082, 14.784], [-4.591, -4.425, 14.787], [-7.654, -4.425, 14.782], [-3.062, -1.775, 14.784], [-6.125, -1.772, 14.784], [-1.527, 0.882, 14.782], [-4.591, 0.882, 14.782], [-9.191, -8.851, 15.864], [-7.658, -11.5, 15.86], [-7.654, -6.198, 15.854], [-6.125, -8.85, 15.858], [-6.126, -3.54, 15.86], [-4.587, -6.194, 15.856], [-4.593, -0.89, 15.858], [-3.063, -3.544, 15.864], [-3.055, 1.766, 15.856], [-1.526, -0.892, 15.854], [-6.142, -10.614, 17.174], [-9.179, -10.618, 17.173], [-4.584, -7.965, 17.149], [-7.657, -7.975, 17.15], [-3.051, -5.311, 17.173], [-6.119, -5.297, 17.164], [-1.529, -2.668, 17.15], [-4.61, -2.654, 17.174], [0.008, 0.01, 17.164], [-3.052, -0.004, 17.149], [-7.653, -9.746, 18.5], [-10.746, -9.726, 18.466], [-6.11, -7.076, 18.408], [-9.202, -7.072, 18.44], [-4.618, -4.419, 18.466], [-7.624, -4.431, 18.471], [-3.074, -1.765, 18.44], [-6.121, -1.786, 18.5], [-1.496, 0.876, 18.471], [-4.579, 0.884, 18.408], [-9.221, -8.831, 19.508], [-7.654, -11.505, 19.63], [-7.64, -6.241, 19.49], [-6.122, -8.789, 19.539], [-6.122, -3.545, 19.63], [-4.574, -6.215, 19.502], [-4.59, -0.829, 19.539], [-3.093, -3.524, 19.508], [-3.042, 1.745, 19.502], [-1.512, -0.934, 19.49], [-5.857, -10.105, 21.935], [-9.876, -10.218, 21.907], [-3.804, -7.83, 21.895], [-7.887, -8.331, 21.881], [-3.748, -4.912, 21.907], [-6.038, -6.443, 21.885], [-1.759, -3.024, 21.881], [-4.325, -2.144, 21.935], [0.09, -1.136, 21.885], [-2.272, 0.13, 21.895], [-10.058, -8.691, 24.023], [-10.41, -5.562, 23.869], [-14.533, -9.039, 23.996], [-13.982, -15.25, 23.949], [-14.228, -12.097, 23.922], [-18.328, -15.587, 23.956], [-12.45, -7.29, 23.949], [-8.1, -6.79, 23.922], [-12.2, -10.28, 23.956], [-16.186, -13.998, 24.023], [-11.942, -13.522, 23.869], [-16.065, -16.999, 23.996], [-12.312, -8.807, 25.75], [-12.545, -5.721, 25.773], [-12.079, -11.905, 25.758], [-16.141, -15.481, 25.8], [-16.387, -12.34, 25.777], [-15.906, -18.568, 25.772], [-10.259, -7.033, 25.777], [-18.206, -17.212, 25.758], [-10.013, -10.174, 25.8], [-14.077, -13.681, 25.773], [-14.374, -10.607, 25.772], [-13.844, -16.767, 25.75], [-10.146, -8.604, 27.641], [-10.401, -5.508, 27.641], [-14.486, -9.046, 27.641], [-13.976, -15.238, 27.641], [-14.231, -12.142, 27.641], [-18.316, -15.68, 27.641], [-12.444, -7.277, 27.641], [-8.103, -6.835, 27.641], [-12.188, -10.373, 27.641], [-16.274, -13.911, 27.641], [-11.933, -13.468, 27.641], [-16.018, -17.006, 27.641], [-12.316, -8.825, 29.723], [-12.571, -5.729, 29.723], [-12.061, -11.921, 29.723], [-16.146, -15.459, 29.723], [-16.401, -12.363, 29.723], [-15.891, -18.554, 29.723], [-10.273, -7.056, 29.723], [-18.189, -17.228, 29.723], [-10.018, -10.152, 29.723], [-14.103, -13.69, 29.723], [-14.359, -10.594, 29.723], [-13.848, -16.785, 29.723]]}, "structure_relaxed_by_DFT": {"cell_angstrom": [[-4.596, 2.653, 0.0], [-7.66, -13.267, 0.0], [0.0, 0.0, 35.223]], "elements": ["Ti", "Ti", "Ti", "Ti", "Ti", "Ti", "Ti", "Ti", "Ti", "Ti", "C", "C", "C", "C", "C", "C", "C", "C", "C", "C", "Ti", "Ti", "Ti", "Ti", "Ti", "Ti", "Ti", "Ti", "Ti", "Ti", "C", "C", "C", "C", "C", "C", "C", "C", "C", "C", "Ti", "Ti", "Ti", "Ti", "Ti", "Ti", "Ti", "Ti", "Ti", "Ti", "Al", "Al", "Al", "Al", "Al", "Al", "Al", "Al", "Al", "Al", "Ti", "Ti", "Ti", "Ti", "Ti", "Ti", "Ti", "Ti", "Ti", "Ti", "C", "C", "C", "C", "C", "C", "C", "C", "C", "C", "Ti", "Ti", "Ti", "Ti", "Ti", "Ti", "Ti", "Ti", "Ti", "Ti", "C", "C", "C", "C", "C", "C", "C", "C", "C", "C", "Ti", "Ti", "Ti", "Ti", "Ti", "Ti", "Ti", "Ti", "Ti", "Ti", "Al", "Al", "Al", "Al", "Al", "Al", "Al", "Al", "Al", "Al", "Cr", "Cr", "Cr", "Cr", "Cr", "Cr", "Cr", "Cr", "Cr", "Cr", "Cr", "Cr", "Cr", "Cr", "Cr", "Cr", "Cr", "Cr", "Cr", "Cr", "Cr", "Cr", "Cr", "Cr", "Cr", "Cr", "Cr", "Cr", "Cr", "Cr", "Cr", "Cr", "Cr", "Cr", "Cr", "Cr", "Cr", "Cr", "Cr", "Cr", "Cr", "Cr", "Cr", "Cr", "Cr", "Cr", "Cr", "Cr"], "positions_angstrom": [[-9.192, -8.845, 5.5], [-7.66, -11.498, 5.5], [-7.66, -6.191, 5.5], [-6.128, -8.845, 5.5], [-6.128, -3.538, 5.5], [-4.596, -6.191, 5.5], [-4.596, -0.884, 5.5], [-3.064, -3.538, 5.5], [-3.064, 1.769, 5.5], [-1.532, -0.884, 5.5], [-7.66, -9.729, 6.523], [-10.724, -9.729, 6.523], [-6.128, -7.076, 6.523], [-9.192, -7.076, 6.523], [-4.596, -4.422, 6.523], [-7.66, -4.422, 6.523], [-3.064, -1.769, 6.523], [-6.128, -1.769, 6.523], [-1.532, 0.884, 6.523], [-4.596, 0.884, 6.523], [-10.724, -7.961, 7.852], [-9.192, -10.614, 7.852], [-9.192, -5.307, 7.852], [-7.66, -7.961, 7.852], [-7.66, -2.654, 7.852], [-6.128, -5.307, 7.852], [-6.128, -0.0, 7.852], [-4.596, -2.654, 7.852], [-4.596, 2.653, 7.852], [-3.064, -0.0, 7.852], [-9.192, -8.845, 9.13], [-7.66, -11.499, 9.13], [-7.66, -6.192, 9.13], [-6.128, -8.845, 9.13], [-6.128, -3.538, 9.13], [-4.596, -6.192, 9.13], [-4.596, -0.885, 9.13], [-3.064, -3.538, 9.13], [-3.064, 1.769, 9.13], [-1.532, -0.885, 9.13], [-7.66, -9.73, 10.205], [-10.724, -9.73, 10.205], [-6.128, -7.076, 10.205], [-9.192, -7.076, 10.205], [-4.596, -4.423, 10.205], [-7.66, -4.423, 10.205], [-3.064, -1.769, 10.205], [-6.128, -1.769, 10.205], [-1.532, 0.884, 10.205], [-4.596, 0.884, 10.205], [-6.128, -10.614, 12.492], [-9.192, -10.614, 12.492], [-4.596, -7.96, 12.492], [-7.66, -7.96, 12.492], [-3.064, -5.307, 12.492], [-6.128, -5.307, 12.492], [-1.532, -2.653, 12.492], [-4.596, -2.653, 12.492], [0.0, 0.0, 12.492], [-3.064, 0.0, 12.492], [-7.661, -9.73, 14.778], [-10.725, -9.729, 14.78], [-6.126, -7.077, 14.775], [-9.194, -7.08, 14.776], [-4.597, -4.422, 14.78], [-7.658, -4.423, 14.777], [-3.066, -1.773, 14.777], [-6.129, -1.77, 14.777], [-1.53, 0.884, 14.777], [-4.595, 0.884, 14.775], [-9.196, -8.848, 15.856], [-7.663, -11.497, 15.856], [-7.659, -6.194, 15.847], [-6.129, -8.848, 15.852], [-6.13, -3.537, 15.856], [-4.594, -6.191, 15.852], [-4.598, -0.887, 15.852], [-3.068, -3.541, 15.856], [-3.062, 1.769, 15.852], [-1.532, -0.887, 15.847], [-6.141, -10.612, 17.156], [-9.188, -10.615, 17.153], [-4.59, -7.963, 17.136], [-7.664, -7.971, 17.135], [-3.06, -5.308, 17.153], [-6.126, -5.303, 17.15], [-1.536, -2.664, 17.135], [-4.609, -2.651, 17.156], [0.002, 0.004, 17.15], [-3.058, -0.002, 17.136], [-7.664, -9.742, 18.467], [-10.749, -9.723, 18.443], [-6.119, -7.074, 18.398], [-9.205, -7.075, 18.417], [-4.621, -4.416, 18.443], [-7.635, -4.426, 18.45], [-3.077, -1.768, 18.417], [-6.132, -1.782, 18.467], [-1.508, 0.881, 18.45], [-4.587, 0.886, 18.398], [-9.224, -8.837, 19.494], [-7.662, -11.503, 19.593], [-7.659, -6.238, 19.477], [-6.122, -8.798, 19.512], [-6.13, -3.543, 19.593], [-4.582, -6.204, 19.49], [-4.59, -0.838, 19.512], [-3.096, -3.53, 19.494], [-3.05, 1.756, 19.49], [-1.531, -0.931, 19.477], [-5.822, -10.151, 21.834], [-9.816, -10.249, 21.842], [-3.995, -7.889, 21.796], [-7.811, -8.326, 21.79], [-3.688, -4.942, 21.842], [-6.112, -6.298, 21.787], [-1.683, -3.019, 21.79], [-4.29, -2.191, 21.834], [0.016, -0.99, 21.787], [-2.462, 0.071, 21.796], [-10.032, -8.662, 24.06], [-10.411, -5.537, 23.903], [-14.532, -9.051, 24.026], [-13.924, -15.307, 23.96], [-14.193, -12.099, 23.958], [-18.293, -15.611, 24.034], [-12.392, -7.347, 23.96], [-8.065, -6.792, 23.958], [-12.165, -10.304, 24.034], [-16.16, -13.968, 24.06], [-11.943, -13.497, 23.903], [-16.064, -17.012, 24.026], [-12.286, -8.824, 26.062], [-12.521, -5.74, 26.045], [-12.052, -11.931, 26.048], [-16.108, -15.472, 26.072], [-16.362, -12.367, 26.041], [-15.884, -18.561, 26.049], [-10.234, -7.06, 26.041], [-18.18, -17.238, 26.048], [-9.98, -10.165, 26.072], [-14.053, -13.7, 26.045], [-14.352, -10.6, 26.049], [-13.818, -16.785, 26.062], [-10.117, -8.612, 28.108], [-10.372, -5.516, 28.108], [-14.458, -9.054, 28.108], [-13.947, -15.245, 28.108], [-14.202, -12.149, 28.108], [-18.287, -15.687, 28.108], [-12.415, -7.285, 28.108], [-8.074, -6.842, 28.108], [-12.16, -10.38, 28.108], [-16.245, -13.918, 28.108], [-11.904, -13.476, 28.108], [-15.99, -17.014, 28.108], [-12.287, -8.833, 30.19], [-12.543, -5.737, 30.19], [-12.032, -11.928, 30.19], [-16.117, -15.466, 30.19], [-16.372, -12.37, 30.19], [-15.862, -18.562, 30.19], [-10.245, -7.064, 30.19], [-18.16, -17.235, 30.19], [-9.989, -10.159, 30.19], [-14.074, -13.697, 30.19], [-14.33, -10.602, 30.19], [-13.819, -16.793, 30.19]]}, "notes_on_the_results": {"warnings": ["Some of the ceramic's atoms have moments in the joined cell, so its bare slab was relaxed with spin too, from those moments. That lowered it by 0.32 J/m², with moments that ended at up to 0.44 μB. The work to part allows for this, though only roughly, since the two cells' moments needn't be arranged alike. The ceramic's surface energy doesn't.", "To fit the cell, the film's area is enlarged by over 5%. The metal's surface energy is that strained film's. The comparison with measurements used unstrained ones, so it doesn't test this one.", "The work to part, the contact angle and any cap on the work of adhesion are the strained film's too. A thick film or a drop would shed the strain, and its values would need a less strained cell."]}, "run_times": ["search of a film's placings with PET-MAD (168 atoms): 153 s on 16 vCPUs (AMD EPYC).", "r²SCAN+rVV10 relaxation of a slab in our DFT code, 3 runs (120 to 168 atoms): 1,350 to 1,621 s each on 60 vCPUs (AMD EPYC).", "r²SCAN+rVV10 relaxation of a slab in our DFT code, 5 runs (48 to 120 atoms): 141 to 1,639 s each on 16 vCPUs (AMD EPYC, Intel Xeon).", "r²SCAN+rVV10 relaxation of a metal's crystal and slab in our DFT code, 2 runs (16 atoms): 45 to 58 s each on 16 vCPUs (AMD EPYC)."]}